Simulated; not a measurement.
{"formula": "YNi3Sn2", "space_group": "P-62m", "property": "orbital make-up of the electronic states", "method": {"name": "r²SCAN, with Löwdin's projections of the states", "program": "our DFT code", "known_error": "In our tests on 61 crystals, our DFT code and VASP agreed within 0.05 eV on a centre and 1 point on a share nine times in ten, but another choice of orbitals often changes a share by 10 to 60% of itself, and typically moves a centre by 0.1 eV, or by 0.3 for an early metal's d and 0.7 for a metal's p."}, "notes": ["Our DFT code projects the states on free atoms' orbitals, made orthogonal by Löwdin's method, and our own script averages over energy, so counts and shares are approximate.", "A shell's centre is the mean energy of the middle 80% of its filled states, over all its element's atoms, and its marks are the means around their 10% and 90% points. Its count includes its share of the bonds, so a formally empty shell has one too.", "Energies are from the Fermi level, and states are counted down to −12 eV, or −17 for Y 4d, Sn 5s and Sn 5p. A shell may have gaps between its marks, so its centre is a mean and needn't be a level. Weight in a distant band can pull a mark far out, and the centre too.", "Densities of states are of both spins, and are converged to about 5%, except beside narrow peaks and in dips. Those at the Fermi level are averaged over about 0.1 eV, so beside a steep edge they take in its tail.", "The rest of the states lies in shells that aren't named, such as most elements' outer s, or in no orbital, as between the atoms. Most metals' empty p shells aren't projected on, so their neighbours' counts and shares take in part of that weight.", "The d shell of Y is wide enough to take in part of the neighbours' states, so its weight in the filled states and at the Fermi level can be too high.", "These states are calculated without spin–orbit coupling, which would split Sn 5p."], "values": {"filled_shells": {"Y 4d": {"electrons_per_atom": 2.1, "centre_eV": -2.65, "lower_mark_eV": -7.2, "upper_mark_eV": -0.3}, "Ni 3d": {"electrons_per_atom": 8.9, "centre_eV": -1.87, "lower_mark_eV": -3.2, "upper_mark_eV": -0.9}, "Sn 5s": {"electrons_per_atom": 1.4, "centre_eV": -8.28, "lower_mark_eV": -10.1, "upper_mark_eV": -4.1}, "Sn 5p": {"electrons_per_atom": 3.1, "centre_eV": -3.5, "lower_mark_eV": -6.1, "upper_mark_eV": -0.9}}, "states_at_the_fermi_level_per_eV_per_atom": 0.61, "mean_states_per_eV_per_atom_in_ranges_from_the_fermi_level": {"−1.5 to 0 eV": 1.29, "−0.3 to 0 eV": 0.63, "0 to 0.3 eV": 0.46, "0 to 1.5 eV": 0.45}, "shares_at_the_fermi_level_percent": {"Ni 3d": 51, "Y 4d": 21, "Sn 5p": 20, "Sn 5s": 2, "the rest": 7}, "states_at_the_fermi_level_per_eV_per_atom_of_its_element": {"Y 4d": 0.75, "Ni 3d": 0.62, "Sn 5s": 0.031, "Sn 5p": 0.36}}, "structure": {"cell": {"a": 9.219, "c": 4.221}, "sites": [["Y", "1a", 0, 0, 0], ["Y", "2d", "1/3", "2/3", 0.5], ["Ni", "3g", 0.2917, 0, 0.5], ["Ni", "6j", 0.1659, 0.7911, 0], ["Sn", "3f", 0.468, 0, 0], ["Sn", "3g", 0.7424, 0, 0.5]], "relaxed_in": "r²SCAN", "starting_structure": "a calculated one from the Materials Project"}, "ground_state": {"method": "r²SCAN", "program": "our DFT code", "energy_above_hull_meV_per_atom": 7, "magnetic_order": "none"}, "notes_on_the_results": {"notes": ["Within 1.5 eV of the Fermi level the density of states, per eV and atom and averaged over about 0.1 eV, is highest (2.64) at −1.35 eV. It stays above half of that from −2.63 to −0.93 eV, which reaches beyond those 1.5 eV. Within 1.5 eV of the Fermi level it is lowest (0.28) at the upper end of that range."]}, "run_times": {"this_property": ["Our DFT code, r²SCAN single point with density of states (18 atoms, 225 k-points, 1,296-point k-mesh for the density of states): 73 s on 16 vCPUs (AMD EPYC)."]}}